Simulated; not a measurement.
{"formula": "Y2Ni2Zn", "space_group": "C2/c", "property": "orbital make-up of the electronic states", "method": {"name": "r²SCAN, with Löwdin's projections of the states", "program": "our DFT code", "known_error": "In our tests on 61 crystals, our DFT code and VASP agreed within 0.05 eV on a centre and 1 point on a share nine times in ten, but another choice of orbitals often changes a share by 10 to 60% of itself, and typically moves a centre by 0.1 eV, or by 0.3 for an early metal's d and 0.7 for a metal's p."}, "notes": ["Our DFT code projects the states on free atoms' orbitals, made orthogonal by Löwdin's method, and our own script averages over energy, so counts and shares are approximate.", "A shell's centre is the mean energy of the middle 80% of its filled states, over all its element's atoms, and its marks are the means around their 10% and 90% points. Its count includes its share of the bonds, so a formally empty shell has one too.", "In our tests against measurement (in arXiv:1505.05245 and arXiv:2007.11150), r²SCAN put the d states of Zn and Cd 1.6 to 3.2 eV too high.", "Energies are from the Fermi level, and states are counted down to −12 eV, or −17 for Y 4d and Zn 3d. A shell may have gaps between its marks, so its centre is a mean and needn't be a level. Weight in a distant band can pull a mark far out, and the centre too.", "Densities of states are of both spins, and are converged to about 5%, except beside narrow peaks and in dips. Those at the Fermi level are averaged over about 0.1 eV, so beside a steep edge they take in its tail.", "The rest of the states lies in shells that aren't named, such as most elements' outer s, or in no orbital, as between the atoms. Most metals' empty p shells aren't projected on, so their neighbours' counts and shares take in part of that weight.", "The d shell of Y is wide enough to take in part of the neighbours' states, so its weight in the filled states and at the Fermi level can be too high."], "caution": "The crystal's structure or ground state is in some doubt; see the notes after the results.", "values": {"filled_shells": {"Y 4d": {"electrons_per_atom": 2.3, "centre_eV": -2.13, "lower_mark_eV": -4.6, "upper_mark_eV": -0.3}, "Ni 3d": {"electrons_per_atom": 8.9, "centre_eV": -1.96, "lower_mark_eV": -2.8, "upper_mark_eV": -1.1}, "Zn 3d": {"electrons_per_atom": 9.9, "centre_eV": -7.18, "lower_mark_eV": -7.3, "upper_mark_eV": -7.1}}, "states_at_the_fermi_level_per_eV_per_atom": 0.61, "mean_states_per_eV_per_atom_in_ranges_from_the_fermi_level": {"−1.5 to 0 eV": 0.88, "−0.3 to 0 eV": 0.7, "0 to 0.3 eV": 0.65, "0 to 1.5 eV": 0.81}, "shares_at_the_fermi_level_percent": {"Y 4d": 52, "Ni 3d": 25, "the rest": 23}, "states_at_the_fermi_level_per_eV_per_atom_of_its_element": {"Y 4d": 0.79, "Ni 3d": 0.37, "Zn 3d": 0.01}}, "structure": {"cell": {"a": 9.322, "b": 5.325, "c": 7.655, "beta": 104.87}, "sites": [["Y", "8f", 0.1466, 0.1528, 0.1464], ["Ni", "8f", 0.1392, 0.358, 0.5039], ["Zn", "4e", 0, 0.6464, 0.25]], "relaxed_in": "r²SCAN", "starting_structure": "a calculated one from the Alexandria database"}, "ground_state": {"method": "r²SCAN", "program": "our DFT code", "energy_above_hull_meV_per_atom": 8, "magnetic_order": "none"}, "notes_on_the_results": {"notes": ["Within 1.5 eV of the Fermi level the density of states, per eV and atom and averaged over about 0.1 eV, is highest (1.82) at the lower end of that range. Within 1.5 eV of the Fermi level it is lowest (0.56) at −0.85 eV.", "The remaining notes are on the crystal's structure and ground state.", "The crystal lies 8 meV per atom above another structure of this formula, one built by analogy with a form of Tb₂Ni₂Zn, in space group Immm."]}, "run_times": {"this_property": ["Our DFT code, r²SCAN single point with density of states (10 atoms, 320 k-points, 2,025-point k-mesh for the density of states): 37 s on 16 vCPUs (AMD EPYC)."]}}